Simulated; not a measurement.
{"formula": "CrPSe3S", "space_group": "C2/m", "property": "electronic permittivity and Born charges", "method": {"name": "HSE06 perturbation theory, with the ions held, on the structure from r²SCAN+rVV10, in its magnetic order", "program": "dft", "known_error": "In our tests of HSE06 on 15 magnetic insulators, beside four in which it gave no value or didn't finish, the electronic permittivity was typically 6% from the measured one, and no crystal's mean error was much over 10%, except in two compounds of Eu, whose values were 20 and 51% too high, but no tested crystal was made of layers or chains."}, "notes": ["The indices and the reflectance, at normal incidence, hold well below the gap and above the vibrations, and the polarisability is by Clausius and Mossotti's relation. A single permittivity is a mean over directions, and the single index and the reflectance follow from the mean electronic permittivity. The principal indices are listed lowest first, and the birefringence is their spread.", "Tensors have x along a and y in the plane of a and b, and a Born tensor is that of the atom at its site's listed position, with a row for each direction of the field. An element's sites are numbered in the structure's order.", "The structure's stability wasn't tested in HSE06.", "The remaining notes are on the crystal's structure and ground state.", "Without a U, the gap in r²SCAN+rVV10 of a compound with moments on an open d shell can be several times too narrow.", "r²SCAN+rVV10 can choose the wrong magnetic order, or give one to a crystal that really has none."], "caution": "Some of these results are doubtful; see the notes after them.", "values": {"electronic_permittivity": 7.36, "refractive_index": 2.71, "principal_refractive_indices": [2.266, 2.822, 2.997], "birefringence": 0.731, "reflectance_below_the_gap": 0.213, "electronic_polarisability_Å3_per_formula_unit": 22.3, "electronic_permittivity_tensor": [[8.95, 0, -0.32], [0, 7.96, 0], [-0.32, 0, 5.16]], "born_charges_e": [{"site": "Cr", "mean": 1.87, "tensor": [[1.92, 0, 0.07], [0, 2.82, 0], [-0.4, 0, 0.87]]}, {"site": "P", "mean": 2.46, "tensor": [[4.18, 0, -0.4], [0, 2.57, 0], [-0.14, 0, 0.63]]}, {"site": "Se1", "mean": -1.27, "tensor": [[-2.39, 0, -0.54], [0, -1.21, 0], [-0.32, 0, -0.2]]}, {"site": "Se2", "mean": -1.03, "tensor": [[-1.3, 0.47, 0.34], [0.52, -1.29, 0.21], [0.27, 0.11, -0.5]]}, {"site": "S", "mean": -1.01, "tensor": [[-1.13, 0, 0.19], [0, -1.6, 0], [0.32, 0, -0.3]]}]}, "structure": {"cell": {"a": 11.434, "b": 7.463, "c": 6.455, "beta": 90.91}, "sites": [["Cr", "4g", 0, 0.2415, 0], ["P", "4i", 0.2004, 0, 0.8383], ["Se", "4i", 0.3976, 0, 0.8061], ["Se", "8j", 0.1334, 0.2438, 0.6947], ["S", "4i", 0.1249, 0, 0.1314]], "relaxed_in": "r²SCAN+rVV10", "starting_structure": "a calculated one from the Open Quantum Materials Database"}, "ground_state": {"method": "r²SCAN+rVV10", "program": "dft", "energy_above_hull_meV_per_atom": 12, "magnetic_order": "antiferromagnetic"}, "notes_on_the_results": {"notes": ["Those differ slightly, which adds to the error of any difference between the runs, and can by itself fail a check.", "The field's first k-mesh was too coarse, so HSE06's response is from a finer one.", "Light that passes straight through the layers has indices of 2.822 and 2.989, which differ by 0.167.", "Where the gap without exact exchange is narrow or closed, as it is here, HSE06's electronic permittivity can be far off."]}, "run_times": {"this_property": ["HSE06 single point (24 atoms, 18 k-points, spin-polarised): 60 s on 16 vCPUs (AMD EPYC).", "HSE06 DFPT permittivity and Born charges with their ground state (24 atoms, 18 k-points, spin-polarised): 1.9 h on 32 vCPUs (AMD EPYC).", "PBEsol+U single point (24 atoms, 18 k-points, spin-polarised): 20 s on 4 vCPUs (AMD EPYC).", "PBEsol+U single point (24 atoms, 75 k-points, spin-polarised): 18 s on 16 vCPUs (AMD EPYC).", "PBEsol+U single point with band energies, 2 runs (24 atoms, 75 k-points, spin-polarised): 25 s (bands at 18 k-points) and 71 s (bands at 105 k-points) on 16 vCPUs (AMD EPYC).", "HSE06 DFPT permittivity and Born charges with their ground state (24 atoms, 64 k-points, further k-points of its own for the field's response, spin-polarised): 53 min on 32 vCPUs (AMD EPYC).", "Together these used 91 vCPU-hours."]}}